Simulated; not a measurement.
{"formula": "CdAl4As4Se", "space_group": "R3m", "property": "point defect", "of": {"defect": "Se vacancy"}, "method": {"name": "DD-RSH-CAM supercell at one k-point, with the atoms held where r²SCAN left them after a search in PBEsol, and corrected for its size", "program": "VASP 6.6.1, with our DFT code for the band gap and the permittivities, and pydefect 0.10.1 for the correction", "known_error": "Seven anion vacancies' levels were 0.2 eV from measured ones on average."}, "notes": ["Charges from +2 to −2 were calculated, in a supercell of 70 atoms whose images lie 10.7 Å apart. There, at one mean-value k-point, away from Γ, VASP relaxed 14 defect structures with PBEsol, and then, with r²SCAN, the best at each charge that the defect held. A relaxation stops, often at its first step in the second functional, once it is predicted to gain under 4 meV more in the first or 8 meV in the second, and that gain is counted. One that runs out of steps may have up to 50 meV left. The size correction (after Kumagai and Oba) uses a static permittivity of 10.2 to 10.5 by axis.", "VASP then ran DD-RSH-CAM on four of the defect's structures and on the perfect cell, with the atoms held. Those are the states that were stable in r²SCAN or might become so, and the hybrid hasn't tested any other charge. The valence-band top is the perfect cell's highest level, moved by r²SCAN's step from its k-point to the true top, and the gap of 2.4 eV is DD-RSH-CAM's by our DFT code. DD-RSH-CAM's share of exact exchange falls from 100% at short range to 13% at long range, which is the inverse of the crystal's electronic permittivity, and is half way between at 0.4 Å.", "Only the nearest neighbours are listed, so longer bonds may be left out.", "The remaining notes are on the crystal's structure and ground state.", "The gap in r²SCAN is typically 20 to 30% too narrow, by our tests."], "caution": "Some of these results are doubtful; see the notes after them.", "structure": {"cell": {"a": 4.05, "c": 50.354}, "sites": [["Cd", "3a", 0, 0, 0], ["Al", "3a", 0, 0, 0.1964], ["Al", "3a", 0, 0, 0.4], ["Al", "3a", 0, 0, 0.5944], ["Al", "3a", 0, 0, 0.7982], ["As", "3a", 0, 0, 0.0512], ["As", "3a", 0, 0, 0.2455], ["As", "3a", 0, 0, 0.4491], ["As", "3a", 0, 0, 0.8473], ["Se", "3a", 0, 0, 0.642]], "relaxed_in": "r²SCAN", "starting_structure": "a calculated one, made by putting other elements into a structure from the Materials Project or the Crystallography Open Database and relaxing it with the learned potential PET-OMat"}, "values": {"host_band_gap_eV": 2.42, "stable_charges": null, "transition_levels": [{"charges": "+2/0", "above_valence_band_eV": null, "below_conduction_band_eV": null}, {"charges": "0/-1", "above_valence_band_eV": null, "below_conduction_band_eV": null}, {"charges": "-1/-2", "above_valence_band_eV": null, "below_conduction_band_eV": null}]}, "ground_state": {"method": "r²SCAN", "program": "our DFT code", "energy_above_hull_meV_per_atom": 11, "magnetic_order": "none"}, "notes_on_the_results": {"notes": ["As the Fermi level rises through the gap, the defect's charge seems to go from +2 to 0, then −1, then −2. (+2/0) isn't settled: at a charge of +1, not every starting structure settled in the search for a distortion that traps its electron. Whatever that state's energy, the charges +2 and 0 cross 0.64 eV above the valence-band top and 1.78 eV below the conduction-band bottom. The charge of 0 may not be stable at all, since the state at a charge of +1 may lie lower. (0/−1) isn't settled, and came out 1.99 eV above the valence-band top and 0.43 eV below the conduction-band bottom. (−1/−2) isn't settled, and came out 2.16 eV above the valence-band top and 0.26 eV below the conduction-band bottom.", "Counting from the valence-band top, the study from r²SCAN's energies, in HSE06's gap of 2.2 eV, has (+2/0) unsettled at 0.32 eV; (0/−1) at 1.72 eV; (−1/−2) at 1.90 eV. That puts (0/−1) 0.51 eV and (−1/−2) 0.34 eV below HSE06's conduction-band bottom.", "At a charge of +2, its nearest Al (at first 2.40 Å away) moves about 0.55 Å outwards, and its 3 nearest Cd (at first 2.65 Å away) move about 0.35 Å outwards. At a charge of 0, its nearest Al (at first 2.40 Å away) moves about 0.05 Å outwards, and its 3 nearest Cd (at first 2.65 Å away) move about 0.6 Å inwards. At a charge of −1, with one unpaired electron, one Cd atom nearby moves 1.1 Å towards the site, and then has 2 Se at 2.78 Å, 2 Cd at 2.95 Å, 1 Al at 3.05 Å and 1 As at 3.09 Å. At a charge of −2, one Cd atom nearby moves 1.6 Å towards the site, and then has 1 Al at 2.64 Å, 2 Se at 2.83 Å and 2 Cd at 2.95 Å.", "That near the conduction-band bottom, and at so high a charge, (−1/−2) may not lie in the gap at all, given the error of the correction for the cell's size. Not every starting structure settled in the search for a distortion that traps an electron at a charge of +2, so a lower state at a charge of +1 may have been missed."]}, "run_times": {"this_property": ["Our DFT code, r²SCAN DFPT permittivity and Born charges with their ground state (10 atoms, 100 k-points, 675-point k-mesh for the density and further k-points of its own for the field's response): 51 s on 16 vCPUs (AMD EPYC).", "Our DFT code, RPA@r²SCAN dielectric matrix at one q-point with its ground state (10 atoms, 4 k-points, 995 empty bands, 150 eV screening cutoff): 23 s on 16 vCPUs (AMD EPYC).", "Our DFT code, DD-RSH-CAM single point (10 atoms, 49 k-points): 43 s on 16 vCPUs (AMD EPYC).", "Our DFT code, DD-RSH-CAM's screened stand-in single point with band energies (10 atoms, 49 k-points, bands at 1 k-point): 65 s on 16 vCPUs (AMD EPYC).", "Our DFT code, r²SCAN single point (10 atoms, 49 k-points): 10 s on 4 vCPUs (AMD EPYC).", "Our DFT code, HSE06 single point with band energies (10 atoms, 49 k-points, bands at 1 k-point): 46 s on 16 vCPUs (AMD EPYC).", "Our DFT code, r²SCAN single point with band energies (10 atoms, 100 k-points, bands at 4 k-points): 12 s on 4 vCPUs (AMD EPYC).", "Our DFT code, r²SCAN DFPT Γ-point phonons, permittivity and Born charges with their ground state (10 atoms, 100 k-points, 675-point k-mesh for the density and further k-points of its own for the field's response): 54 s on 16 vCPUs (AMD EPYC).", "pydefect, finite-size charge corrections, 19 runs: 2 to 4 s each on 4 vCPUs, summing to 49 s.", "Its runs, timed or not, include those on the perfect crystal, and the semilocal search for the defect's structures."]}}